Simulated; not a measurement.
{"reaction": "SiMe3(OEt) + NH3 → SiMe2(NH2)(OEt) + CH4", "what": "Exchange of Me in ethoxytrimethylsilane with NH3, in the gas", "ligands": {"Me": "methyl", "OEt": "ethoxo", "NH2": "amido"}, "about": "Each species is calculated as one uncharged molecule in vacuum, in its lowest form found, whatever its form in a real solid, liquid or vapour. Molecules are chosen to fill series, and some have never been made.", "series": ["Exchange of Me in SiMe3Z with NH3, in the gas", "Exchange of Me in SiMe3(OEt) with a co-reactant, in the gas"], "method": {"program": "The DFT code, in Gaussian basis sets, with all electrons and scalar relativity (X2C).", "structures": "Shapes, conformers and spins were searched with the learned potential OrbMol-v2. The lowest few of each spin were then relaxed in PBE0-D3(BJ), which also gave the harmonic vibrations. That used x2c-TZVPPall on C and H, and the energies' basis on other atoms.", "energies": "Single points on those structures, each with a search for lower electronic states, in x2c-TZVPPall (quadruple zeta from K on) with added diffuse functions, and with no counterpoise correction. Open shells are unrestricted, and so is a singlet where that lowers it. Each species has the spin that is lowest in ωB97M-V, which is the main method. ωB97M(2) is a double hybrid.", "CCSD(T)": "On restricted Hartree–Fock orbitals, in x2c-TZVPPall, plus MP2's change on going to x2c-QZVPPall with added diffuse functions. Hf to Hg instead have cc-pwCVTZ-PP and cc-pwCVQZ-PP, with core potentials. The valence is correlated, with any shells just under it, and the rest is frozen. It isn't extrapolated to a complete basis.", "thermal_terms": "An ideal gas at 1 bar, of rigid rotors with PBE0-D3(BJ)'s unscaled harmonic vibrations. The entropy of modes under about 100 cm⁻¹ is damped by Grimme's formula. Only one conformer counts, so entropies and free energies of floppy molecules are rough. All the methods share these terms, and the spin–orbit shift.", "charges_and_bond_orders": "Intrinsic charges and spin populations come from the DFT code's own form of intrinsic atomic orbitals, and bond orders are Wiberg–Mayer indices in similar orbitals.", "spin_orbit_coupling": "Only degenerate radicals' first-order lowering is counted, from their PBE0 orbitals, or for a free atom from the DFT code's built-in PBE atom."}, "check_against_measurements": "On 30 measured exchange enthalpies (nearly all the mean, per ligand, of replacing all of a centre's halides, methyls or hydrides with HF or water), ωB97M-V is off by a mean of 5 kJ/mol (11%), and passes the marks that were set beforehand. Its changes between like molecules are 19% off, and 58 of the 58 clear ones have the right sign. The other methods' mean errors are PBE0-D3(BJ) 15% on 32, r²SCAN-D4 10% on 32, ωB97M(2) 9.7%, CCSD(T) 7.6%. Cases that the two ωB97M functionals were probably fitted to don't count for those.", "check_of_the_search": "Of 139 random reactions that were searched again, with 2.5 times the effort and other random starts, 0 of 263 species and 2 of 32 saddles came out over 4 kJ/mol lower. The largest fall in a barrier was 41 kJ/mol (13%). The reaction enthalpies moved by a mean of 0.1 kJ/mol (0.04%). That leaves out 1 whose repeat hadn't ended.", "products_less_reactants": {"enthalpy_at_298_K_kJ_per_mol": {"ωB97M-V": -66.9, "PBE0-D3(BJ)": -62.6, "r²SCAN-D4": -67.5, "ωB97M(2)": -67.4, "CCSD(T)": -67.6}, "agreement": "The 5 values agree on its sign. They span 5 kJ/mol, or 7% of ωB97M-V's.", "its_parts_kJ_per_mol": {"ωB97M-V electronic energy": -66.2, "spin–orbit shift": 0.0, "PBE0-D3(BJ) zero-point energy": -0.5, "heating to 298 K": -0.1}, "PBE0-D3(BJ)_entropy_at_298_K_J_per_mol_K": -3, "ωB97M-V_Gibbs_energy_at_1_bar_kJ_per_mol": {"298 K": -66, "500 K": -66, "700 K": -65}, "D3(BJ)_dispersion's_part_of_PBE0's_value_kJ_per_mol": 1.4}, "barrier": {"path": "One step, in the reactant's spin, in which one molecule of the co-reactant binds to the centre, and passes a hydrogen to the leaving ligand's donor atom. No other mechanism was searched, and one may be faster. Any complex of the two reactants isn't calculated here. Where a Lewis acid meets a base such as NH3 or H2O, the barrier from their complex can be higher by 100 kJ/mol or more.", "search": "It's the lowest found in 32 tries with the learned potential OrbMol-v2, refined in PBE0-D3(BJ). Only the potential's own saddle, which lies close by, was followed downhill to both sides.", "check_against_measurements": "This kind of step is unchecked, as the check had no such case. A check on 9 measured activation energies (of β-hydride elimination from alkyls of B, Al and Ga, and of the decay of SiH4, Si2H6 and GeH4) missed its marks, as only 5 gave a saddle in PBE0. With ωB97M-V added for such saddles, 9 of the same cases give one, and ωB97M-V is off by a mean of 10 kJ/mol (6.3%), and most on Si2H6, whose saddle lies under its products. Its changes between like molecules are 83% off, and too few are clear for a verdict.", "from_the_separate_reactants_to_the_saddle_without_tunnelling": {"enthalpy_at_298_K_kJ_per_mol": {"ωB97M-V": 195.7, "PBE0-D3(BJ)": 185.9, "r²SCAN-D4": 184.5, "ωB97M(2)": 202.4, "CCSD(T)": 202.4}, "agreement": "The 5 values agree on its sign. They span 18 kJ/mol, or 9% of ωB97M-V's.", "its_parts_kJ_per_mol": {"ωB97M-V electronic energy": 203.3, "spin–orbit shift": 0.0, "PBE0-D3(BJ) zero-point energy": -3.0, "heating to 298 K": -4.6}, "PBE0-D3(BJ)_entropy_at_298_K_J_per_mol_K": -150, "ωB97M-V_Gibbs_energy_at_1_bar_kJ_per_mol": {"298 K": 241, "500 K": 272, "700 K": 302}, "D3(BJ)_dispersion's_part_of_PBE0's_value_kJ_per_mol": -12.7}, "saddle_in_PBE0-D3(BJ)": {"imaginary_wavenumber_cm⁻¹": 1089, "breaking": [{"bond": "N–H", "length_Å": 1.155, "order": 0.56}, {"bond": "Si–C", "length_Å": 2.422, "order": 0.3}], "forming": [{"bond": "C–H", "length_Å": 1.567, "order": 0.26}, {"bond": "Si–N", "length_Å": 1.866, "order": 0.59}], "moving_hydrogen's_intrinsic_charge_e": 0.31, "centre's_intrinsic_charge_e": 1.42, "atoms_Å": "Si 0.000 0.000 0.000; C 0.497 -0.298 -1.778; H 1.272 -1.069 -1.811; H -0.349 -0.660 -2.365; H 0.911 0.592 -2.248; C 2.081 1.230 0.151; H 1.668 1.996 -0.508; H 2.951 0.808 -0.368; H 2.460 1.775 1.028; C -0.813 1.582 0.581; H -1.898 1.478 0.644; H -0.440 1.841 1.575; H -0.572 2.421 -0.072; C -3.622 -1.480 0.265; C -2.431 -1.068 -0.568; O -1.258 -1.133 0.196; H -3.478 -2.488 0.658; H -3.751 -0.802 1.112; H -4.538 -1.468 -0.331; H -2.343 -1.728 -1.442; H -2.596 -0.053 -0.962; N 0.991 -0.867 1.323; H 1.687 0.015 1.060; H 0.537 -0.924 2.227; H 1.325 -1.785 1.058"}}, "rates": {"method": "Transition-state theory for this one path, with no tunnelling or recrossing, for a free precursor molecule in 100 Pa of the co-reactant. It's capped where the step or its reverse would outrun the collisions of hard spheres 5 Å across. Where the two bind by over about 90 kJ/mol, most of the precursor can be held as their complex, and reacts more slowly than this. It's the forward rate alone, in the high-pressure limit, so a small molecule at a reactor's pressure can be far slower, and a surface far faster. The rates aren't checked against measurements, and an error of 10 kJ/mol changes one 8-fold at 300 °C. The methods share their entropies, whose error can be tenfold too, and isn't in the spread.", "200 °C": {"log10_of_the_rate_per_s": {"ωB97M-V": -19.5, "PBE0-D3(BJ)": -18.5, "r²SCAN-D4": -18.3, "ωB97M(2)": -20.3, "CCSD(T)": -20.3}, "spread_across_methods_in_powers_of_ten": 2.0, "in_ωB97M-V": {"set_by": "the saddle", "ΔH_kJ_per_mol": 196, "log10_of_the_prefactor_of_exp(−ΔH/RT)_per_s": 2.1}}, "300 °C": {"log10_of_the_rate_per_s": {"ωB97M-V": -15.7, "PBE0-D3(BJ)": -14.8, "r²SCAN-D4": -14.7, "ωB97M(2)": -16.3, "CCSD(T)": -16.3}, "spread_across_methods_in_powers_of_ten": 1.6, "in_ωB97M-V": {"set_by": "the saddle", "ΔH_kJ_per_mol": 197, "log10_of_the_prefactor_of_exp(−ΔH/RT)_per_s": 2.3}}, "400 °C": {"log10_of_the_rate_per_s": {"ωB97M-V": -13.0, "PBE0-D3(BJ)": -12.2, "r²SCAN-D4": -12.1, "ωB97M(2)": -13.5, "CCSD(T)": -13.5}, "spread_across_methods_in_powers_of_ten": 1.4, "in_ωB97M-V": {"set_by": "the saddle", "ΔH_kJ_per_mol": 198, "log10_of_the_prefactor_of_exp(−ΔH/RT)_per_s": 2.4}}}, "species": [{"species": "SiMe3(OEt)", "name": "ethoxytrimethylsilane", "formula": "C5H14OSi", "spin": "singlet", "starts_relaxed": {"by the learned potential": 32, "by DFT, until clearly higher": 3}, "in_PBE0-D3(BJ)": {"bonds_to_the_centre": [{"ligand": "Me", "count": 3, "distances_Å": {"Si–C": 1.87}, "bond_order": 0.85, "relaxed_force_constant_N_per_m": 284, "ligand's_intrinsic_charge_e": -0.32}, {"ligand": "OEt", "count": 1, "distances_Å": {"Si–O": 1.655}, "bond_order": 0.77, "relaxed_force_constant_N_per_m": 434, "ligand's_intrinsic_charge_e": -0.46}], "angles_degrees": {"C–Si–C": [109, 111], "C–Si–O": [105, 110]}, "centre's_charge_e": {"intrinsic": 1.39, "Bader": 2.97}, "dipole_moment_D": 0.94, "highest_filled_level_eV": -7.56, "orbital_gap_eV": 7.32, "zero_point_energy_kJ_per_mol": 476.3, "entropy_at_298_K_J_per_mol_K": 431, "strongest_harmonic_infrared_bands_[cm⁻¹,km/mol]": [[859, 210], [876, 125], [977, 99], [1157, 278], [1274, 131]], "atoms_Å": "Si 0.000 0.000 0.000; C 1.432 -0.939 -0.753; H 2.296 -0.283 -0.886; H 1.747 -1.771 -0.119; H 1.164 -1.343 -1.732; C 0.494 0.634 1.689; H 1.338 1.324 1.610; H 0.799 -0.179 2.352; H -0.332 1.166 2.165; C -0.539 1.396 -1.106; H -0.844 1.019 -2.084; H -1.387 1.929 -0.671; H 0.272 2.113 -1.256; C -2.707 -2.814 0.778; C -1.345 -2.174 0.883; O -1.324 -0.986 0.127; H -3.476 -2.138 1.154; H -2.939 -3.048 -0.262; H -2.743 -3.738 1.358; H -1.114 -1.959 1.935; H -0.577 -2.869 0.519"}}, {"species": "NH3", "name": "ammonia", "formula": "H3N", "smiles": "N", "spin": "singlet"}, {"species": "SiMe2(NH2)(OEt)", "name": "amino(ethoxy)dimethylsilane", "formula": "C4H13NOSi", "spin": "singlet", "starts_relaxed": {"by the learned potential": 32, "by DFT, until clearly higher": 3}, "in_PBE0-D3(BJ)": {"bonds_to_the_centre": [{"ligand": "Me", "count": 2, "distances_Å": {"Si–C": 1.865}, "bond_order": 0.85, "relaxed_force_constant_N_per_m": 291, "ligand's_intrinsic_charge_e": -0.32}, {"ligand": "NH2", "count": 1, "distances_Å": {"Si–N": 1.717}, "bond_order": 0.88, "relaxed_force_constant_N_per_m": 393, "ligand's_intrinsic_charge_e": -0.38}, {"ligand": "OEt", "count": 1, "distances_Å": {"Si–O": 1.655}, "bond_order": 0.74, "relaxed_force_constant_N_per_m": 427, "ligand's_intrinsic_charge_e": -0.48}], "angles_degrees": {"C–Si–C": [114], "C–Si–N": [106, 110], "C–Si–O": [104, 110], "N–Si–O": [114]}, "centre's_charge_e": {"intrinsic": 1.47, "Bader": 3.05}, "dipole_moment_D": 1.36, "highest_filled_level_eV": -7.26, "orbital_gap_eV": 6.97, "zero_point_energy_kJ_per_mol": 448.9, "entropy_at_298_K_J_per_mol_K": 434, "strongest_harmonic_infrared_bands_[cm⁻¹,km/mol]": [[852, 105], [879, 134], [902, 171], [974, 101], [1155, 269]], "atoms_Å": "Si 0.000 0.000 0.000; C -1.816 0.400 -0.145; H -2.430 -0.310 0.415; H -2.143 0.374 -1.186; H -2.022 1.397 0.251; C 1.099 1.145 -0.962; H 2.140 0.821 -0.901; H 1.046 2.159 -0.563; H 0.813 1.170 -2.015; N 0.184 -1.607 -0.577; H -0.553 -2.286 -0.501; H 1.084 -2.049 -0.663; C 0.795 -0.276 3.882; C -0.038 -0.520 2.647; O 0.497 0.206 1.565; H 0.387 -0.824 4.735; H 0.809 0.787 4.128; H 1.823 -0.602 3.720; H -1.076 -0.211 2.829; H -0.055 -1.592 2.412"}}, {"species": "CH4", "name": "methane", "formula": "CH4", "smiles": "C", "spin": "singlet"}], "run_times": ["search over shapes, conformers and spins, with the learned potential OrbMol-v2, 4 runs (4 to 21 atoms): 11 to 142 s each on 4 vCPUs (AMD EPYC).", "PBE0-D3(BJ) relaxations and vibrations, in the DFT code, 2 runs (20 to 21 atoms): 62 to 67 s each on 8 vCPUs (AMD EPYC).", "single points in four functionals, with PBE0's charges and bond orders, in the DFT code, 3 runs (20 to 25 atoms): 60 to 79 s each on 8 vCPUs (AMD EPYC).", "PBE0-D3(BJ) relaxations and vibrations, in the DFT code, 2 runs (4 to 5 atoms): 7 s each on 4 vCPUs (AMD EPYC).", "single points in four functionals, with PBE0's charges and bond orders, in the DFT code, 2 runs (4 to 5 atoms): 14 to 15 s each on 4 vCPUs (AMD EPYC).", "CCSD(T) in a triple-zeta basis, and MP2 in a quadruple-zeta one, in the DFT code, 2 runs (20 to 21 atoms): 148 to 178 s each on 16 vCPUs (AMD EPYC).", "CCSD(T) in a triple-zeta basis, and MP2 in a quadruple-zeta one, in the DFT code, 2 runs (4 to 5 atoms): 3 to 5 s each on 4 vCPUs (AMD EPYC).", "search for the saddle point, with the learned potential OrbMol-v2 (25 atoms): 637 s on 4 vCPUs (AMD EPYC).", "PBE0-D3(BJ) saddle search and vibrations, in the DFT code (25 atoms): 103 s on 8 vCPUs (AMD EPYC).", "CCSD(T) in a triple-zeta basis, and MP2 in a quadruple-zeta one, in the DFT code (25 atoms): 290 s on 32 vCPUs (AMD EPYC)."]}